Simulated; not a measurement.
{"formula": "KZnAs", "space_group": "P6_3/mmc", "property": "surface energy and band edges", "of": {"face": "(0 0 0 1)", "termination": "half a plane of K, with ZnAs at 2.53 Å beneath it as cut"}, "method": {"name": "r²SCAN+rVV10 on a slab, with HSE06 for the band edges that are marked so", "program": "dft", "known_error": "In our tests on ten faces, ionisation energies were on average 0.4 eV off in HSE06 and 0.8 in r²SCAN, and up to 1.1 and 1.7 too low (MgO), and seven faces' affinities 0.3 and 0.4 eV off on average, and up to 0.9 and 1.2; the surface energy is untested."}, "notes": ["The cut leaves half of one plane on each side, and a face that ends in a whole plane can have very different values.", "The slab is bare and stoichiometric. A learned potential (PET-OMat) chose its cut and starting positions, from which r²SCAN+rVV10 relaxed it, with its middle held. A reconstruction may have been missed."], "caution": "Some of these results are doubtful; see the notes after them.", "values": {"surface_energy_J_per_m2": 0.58, "ionisation_energy_eV": 1.05, "electron_affinity_eV": 0.17, "ionisation_energy_hse06_eV": 1.24, "electron_affinity_hse06_eV": 0.0, "tensile_surface_stress_averaged_over_directions_N_per_m": -0.1, "outer_atoms_move_out_from_slab_middle_A": {"K": -0.31}}, "structure": {"cell": {"a": 4.196, "c": 10.109}, "sites": [["K", "2a", 0, 0, 0], ["Zn", "2c", "1/3", "2/3", 0.25], ["As", "2d", "1/3", "2/3", 0.75]], "relaxed_in": "r²SCAN+rVV10", "starting_structure": "a measured one from the Crystallography Open Database", "slab": {"atoms": 36, "thickness_A": 30.3, "surface_cell": {"a": 4.2, "b": 7.27, "gamma": 90.0}}}, "ground_state": {"method": "r²SCAN+rVV10", "program": "dft", "energy_above_hull_meV_per_atom": 0, "magnetic_order": "none"}, "notes_on_the_results": {"notes": ["The ionisation energy lies outside the usual range, so it may be wrong.", "The slab's lowest empty level lies 0.5 eV below the crystal's conduction band. It isn't counted as a state of the face, since it is bound by under 0.7 eV, if at all, and so probably spreads into the vacuum.", "The cut breaks 19.7 K–As (3.50 Å) bonds per nm², besides 19.7 K–Zn (3.50 Å) and 13.1 K–K (4.20 Å) contacts, for the two new faces together.", "The remaining notes are on the crystal's structure and ground state.", "At its size, the gap in r²SCAN+rVV10 is typically 20 to 40% too narrow, by our tests, and can be under half the real one."]}, "run_times": {"this_property": ["The learned potential PET-OMat, first guess at the structure, which DFT may not use (6 atoms): 6 s on 4 vCPUs (AMD EPYC).", "The learned potential PET-OMat, screening and relaxations of candidate slabs, 3 runs (at most 128 atoms): from 48 s (1 face) to 6.4 min (13 faces) on 16 vCPUs (AMD EPYC), summing to 8.1 min.", "r²SCAN+rVV10 relaxation in a fixed cell, 7 runs (cell with vacuum): from 25 s (30 atoms, 12 k-points, 5 steps) to 3.4 min (66 atoms, 8 k-points, 5 steps) on 16 vCPUs, summing to 10 min.", "r²SCAN+rVV10 relaxation in a fixed cell (24 atoms, 24 k-points, cell with vacuum, 4 steps): 1.9 min on 4 vCPUs (Intel Xeon 6975P-C).", "r²SCAN+rVV10 single point, 4 runs: from 23 s (6 atoms, 252 k-points) to 2.8 min (42 atoms, 12 k-points, cell with vacuum) on 4 vCPUs, summing to 4.9 min.", "r²SCAN+rVV10 single point, 9 runs (cell with vacuum): from 9 s (24 atoms, 12 k-points) to 49 s (66 atoms, 12 k-points) on 16 vCPUs, summing to 4.0 min.", "r²SCAN+rVV10 single point with band energies, 4 runs (cell with vacuum): from 38 s (48 atoms, 12 k-points, bands at 14 k-points) to 97 s (66 atoms, 12 k-points, bands at 14 k-points) on 16 vCPUs (AMD EPYC), summing to 4.2 min.", "r²SCAN+rVV10 single point with band energies (6 atoms, 147 k-points, bands at 1 k-point): 7 s on 4 vCPUs (AMD EPYC).", "HSE06 single point, 5 runs: from 11 s (6 atoms, 147 k-points) to 3.0 min (42 atoms, 6 k-points, cell with vacuum) on 16 vCPUs (AMD EPYC), summing to 7.2 min.", "r²SCAN+rVV10 single point, 2 runs: 12 s (12 atoms, 112 k-points) and 17 s (6 atoms, 204 k-points) on 4 vCPUs.", "Together these used 9.5 vCPU-hours.", "These runs were for 4 cuts of its faces together."]}}